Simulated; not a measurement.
{"series": "Scattering at AuAl(010), with adsorbed oxygen", "what_changes": "its amount", "about": "These values are gathered from the members' own records, and the series may have further members that aren't given here. A pair of members is compared in the methods that have both. The methods disagree on it if two put it in opposite orders, each by more than any stated margin, and it's otherwise too close to tell if one is within that margin. Signs are counted likewise. A percentage is null where the mean size is within the margin. Agreement between methods doesn't show that they're right.", "quantities": [{"quantity": "drift_lost", "methods_and_checks": ["Plane-wave PAW DFT in the DFT code gave the probabilities with which the face reflects each Bloch state at the Fermi level of a half-infinite crystal into each other one. Boltzmann's equation then gave what that costs a current along the face, with the crystal's own band velocities and one mean free path for all states. Nothing is fitted. Structures were relaxed in r²SCAN (with rVV10 under a sheet), in cells about 1 nm wide, but for steps and ordered layers. A learned potential first relaxed any defects and roughness, and annealed or melted any cover that was laid at random, which may have ordered. All methods share those structures. Faces and their endings were chosen by their geometry, and not by their energies. drift_lost is 0 for a face that keeps every electron's velocity along it, and 1 for a diffuse one, and it passes 1 where electrons are turned back. One minus it is the specularity that gives a thick film the same resistivity under Fuchs' boundary condition on this crystal's own Fermi surface. That isn't the one that the free-electron formula would fit, nor the share that keeps its wavevector. The added resistivity times the thickness is for one such face on a film that is much thicker than the mean free path, and doesn't depend on that path. Both are means over the current's directions in the face, unless one is named. A point defect's cross-section is the rise in drift_lost over the flat bare face's, times the area for each defect. The atoms are frozen. Left out are roughness on scales beyond the cell, any conduction by surface states or by a covering layer itself, collisions while an electron lingers at the face, and a thin film's own quantised bands. This method missed its lab check. The main method differed from 14 measured rises in resistivity of thin single-crystal films, of 6 elemental metals, by a factor of 1.8 on average (all too low), with a guessed roughness or cover and the other face diffuse. In the one magnet it was over fourfold too low. It differed from 12 measured effects of covering or roughening a face by a factor of 2.0 on average, and on differences between one metal's covers did hardly better than predicting none. Nearly all of those measurements are from one laboratory. No compound has a firm check. Earlier calculations of scattering at faces missed too. For adsorbates in eight small cells, a cutoff of 570 eV, a thicker slab and a denser self-consistent mesh each moved drift_lost by at most 1.5%, four times the summed k-points by at most 3% (but one bare face's by 7%), and a deeper and finer relaxation by at most 6%. Cells 1.5 times as wide moved it by at most 3% for four rough faces and by +13% for an oxidised one, and raised four lone adsorbates' cross-sections by 0 to 23%. A smearing of 0.2 eV can itself change a face's reflections. Quantum wave packets, in tight-binding models fitted to DFT, were run on wide unrelaxed films 4 to 10 nm thick, with a lifetime of 15 fs. Their rise over the bulk's resistivity was the following multiple of this model's for the same finite film: 1.07 to 1.4 for rough Cu(111) and Cu(100), 1.4 to 1.6 for rough Rh(111), 1.6 to 2.4 for rough Mo(100), 0.8 to 0.9 for flat Cu(111), 1.2 to 1.3 for flat Rh(111), and 1.6 to 1.9 for flat Mo(100). On flat Cu(100) they gave a rise of 2 to 4%, where this model gives under 0.5%."], "members": [{"member": "flat and bare", "r²SCAN": 0.233, "PBEsol": 0.223, "LAK": 0.234, "PBEsol+SOC": 0.223}, {"member": "one adsorbed O in the cell", "note": "It has one in each 160 Å². Even the face's atoms over 4.8 Å from the defect moved by 0.15 Å rms, so its cross-section may include a change of the whole cell's reconstruction, and not be a lone defect's. Its own record has a further doubt.", "r²SCAN": 0.414, "PBEsol": 0.419, "LAK": 0.429, "PBEsol+SOC": 0.421}, {"member": "about 8 O atoms on each nm², laid at random and annealed", "note": "Its own record has a doubt.", "r²SCAN": 0.692, "PBEsol": 0.7, "LAK": 0.707, "PBEsol+SOC": 0.69}, {"member": "about 16 O atoms on each nm², laid at random and annealed", "note": "Its own record has a doubt.", "r²SCAN": 0.679, "PBEsol": 0.688, "LAK": 0.692, "PBEsol+SOC": 0.68}], "agreement": {"margin": 0.02, "all methods": {"on_each_member's_sign": {"agree": 4, "disagree": 0}, "on_each_pair's_order": {"agree": 5, "disagree": 0, "too_close_to_tell": 1}}, "PBEsol against r²SCAN": {"on_each_member's_sign": {"agree": 4, "disagree": 0}, "on_each_pair's_order": {"agree": 5, "disagree": 0, "too_close_to_tell": 1}, "mean_difference": 0.003, "mean_absolute_difference_as_percent_of_the_mean_size": 1.6, "mean_absolute_difference_in_changes_between_members_as_percent_of_their_mean_size": 3.7}, "LAK against r²SCAN": {"on_each_member's_sign": {"agree": 4, "disagree": 0}, "on_each_pair's_order": {"agree": 5, "disagree": 0, "too_close_to_tell": 1}, "mean_difference": 0.011, "mean_absolute_difference_as_percent_of_the_mean_size": 2.2, "mean_absolute_difference_in_changes_between_members_as_percent_of_their_mean_size": 2.7}, "PBEsol+SOC against r²SCAN": {"on_each_member's_sign": {"agree": 4, "disagree": 0}, "on_each_pair's_order": {"agree": 5, "disagree": 0, "too_close_to_tell": 1}, "mean_difference": -0.001, "mean_absolute_difference_as_percent_of_the_mean_size": 1.0, "mean_absolute_difference_in_changes_between_members_as_percent_of_their_mean_size": 3.3}}}]}